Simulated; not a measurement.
{"formula": "SrY2Sn9", "space_group": "P4/mmm", "property": "orbital make-up of the electronic states", "method": {"name": "r²SCAN, with Löwdin's projections of the states", "program": "our DFT code", "known_error": "In our tests on 61 crystals, our DFT code and VASP agreed within 0.05 eV on a centre and 1 point on a share nine times in ten, but another choice of orbitals often changes a share by 10 to 60% of itself, and typically moves a centre by 0.1 eV, or by 0.3 for an early metal's d and 0.7 for a metal's p."}, "notes": ["Our DFT code projects the states on free atoms' orbitals, made orthogonal by Löwdin's method, and our own script averages over energy, so counts and shares are approximate.", "A shell's centre is the mean energy of the middle 80% of its filled states, over all its element's atoms, and its marks are the means around their 10% and 90% points. Its count includes its share of the bonds, so a formally empty shell has one too.", "Energies are from the Fermi level, and states are counted down to −17 eV. A shell may have gaps between its marks, so its centre is a mean and needn't be a level. Weight in a distant band can pull a mark far out, and the centre too.", "Densities of states are of both spins, and are converged to about 5%, except beside narrow peaks and in dips. Those at the Fermi level are averaged over about 0.1 eV, so beside a steep edge they take in its tail.", "The rest of the states lies in shells that aren't named, such as most elements' outer s, or in no orbital, as between the atoms. Most metals' empty p shells aren't projected on, so their neighbours' counts and shares take in part of that weight.", "The empty d shell of Sr is projected on for the shares, and not for the counts.", "The d shells of Sr and Y are wide enough to take in part of the neighbours' states, so their weight in the filled states and at the Fermi level can be too high.", "These states are calculated without spin–orbit coupling, which would split Sn 5p.", "The remaining notes are on the crystal's structure and ground state.", "r²SCAN puts grey tin, the reference for Sn, about 0.1 eV per atom too far below white tin, the metal (against the real difference in Mehl et al., arXiv:2010.07168). So a metal's formation energy can be about 0.1 eV too high for each Sn atom, as our fit to measured intermetallics also finds, with a wide scatter. That changes its energy above the hull only where elemental Sn is a competing phase."], "values": {"filled_shells": {"Y 4d": {"electrons_per_atom": 2.2, "centre_eV": -2.91, "lower_mark_eV": -7.5, "upper_mark_eV": -0.6}, "Sn 5s": {"electrons_per_atom": 1.6, "centre_eV": -7.09, "lower_mark_eV": -9.9, "upper_mark_eV": -2.3}, "Sn 5p": {"electrons_per_atom": 2.6, "centre_eV": -3.07, "lower_mark_eV": -7.8, "upper_mark_eV": -0.8}}, "states_at_the_fermi_level_per_eV_per_atom": 0.53, "mean_states_per_eV_per_atom_in_ranges_from_the_fermi_level": {"−1.5 to 0 eV": 0.44, "−0.3 to 0 eV": 0.41, "0 to 0.3 eV": 0.55, "0 to 1.5 eV": 0.57}, "shares_at_the_fermi_level_percent": {"Sn 5p": 60, "Y 4d": 18, "Sn 5s": 13, "Sr 4d": 4, "the rest": 5}, "states_at_the_fermi_level_per_eV_per_atom_of_its_element": {"Sr 4d": 0.26, "Y 4d": 0.57, "Sn 5s": 0.088, "Sn 5p": 0.42}}, "structure": {"cell": {"a": 4.77, "c": 14.078}, "sites": [["Sr", "1a", 0, 0, 0], ["Y", "2g", 0, 0, 0.3377], ["Sn", "1c", 0.5, 0.5, 0], ["Sn", "2e", 0, 0.5, 0.5], ["Sn", "2h", 0.5, 0.5, 0.3362], ["Sn", "4i", 0, 0.5, 0.1737]], "relaxed_in": "r²SCAN", "starting_structure": "a guess, made by putting other elements into a known structure and scaling its cell"}, "ground_state": {"method": "r²SCAN", "program": "our DFT code", "energy_above_hull_meV_per_atom": 76, "magnetic_order": "none"}, "notes_on_the_results": {"notes": ["Within 1.5 eV of the Fermi level the density of states, per eV and atom and averaged over about 0.1 eV, is highest (0.66) at the upper end of that range. Within 1.5 eV of the Fermi level it is lowest (0.28) at −0.45 eV."]}, "run_times": {"this_property": ["Our DFT code, r²SCAN single point with density of states, 2 runs (12 atoms, 192 k-points, 980-point k-mesh for the density of states): 32 to 33 s each on 16 vCPUs (AMD EPYC).", "Of these, the runs added for the analysis of the shells (methods run: r²SCAN) used 8.8 vCPU-minutes.", "Of these, the runs added for the analysis of the Fermi level (methods run: r²SCAN) used 8.5 vCPU-minutes.", "A calculation may also rest on runs that weren't added for it."]}}